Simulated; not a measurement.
{"formula": "C12H12NaO12Yb", "space_group": "C222_1", "property": "orbital make-up of the electronic states", "method": {"name": "r²SCAN+rVV10, with Löwdin's projections of the states", "program": "our DFT code", "known_error": "In our tests on 61 crystals, our DFT code and VASP agreed within 0.05 eV on a centre and 1 point on a share nine times in ten, but another choice of orbitals often changes a share by 10 to 60% of itself, and typically moves a centre by 0.1 eV, or by 0.3 for an early metal's d and 0.7 for a metal's p."}, "notes": ["Our DFT code projects the states on free atoms' orbitals, made orthogonal by Löwdin's method, and our own script averages over energy, so counts and shares are approximate.", "A shell's centre is the mean energy of the middle 80% of its filled states, over all its element's atoms, and its marks are the means around their 10% and 90% points. Its count includes its share of the bonds, so a formally empty shell has one too.", "What a shell has below the lowest energy that is counted, as in the 2s bands of N, O and F, is left out, so its count can be short.", "Energies are from the valence-band top, and states are counted down to −12 eV. A shell may have gaps between its marks, so its centre is a mean and needn't be a level. Weight in a distant band can pull a mark far out, and the centre too.", "The shares of the highest filled and the lowest empty state are means over any states that are degenerate with them. Those within 0.3 eV can differ, since a flatter band nearby can outweigh that state.", "The rest of the states lies in shells that aren't named, such as most elements' outer s, or in no orbital, as between the atoms. Most metals' empty p shells aren't projected on, so their neighbours' counts and shares take in part of that weight.", "The d shell of Yb is wide enough to take in part of the neighbours' states, so its weight in the filled states can be too high.", "These states are calculated without spin–orbit coupling, which would split Yb 4f.", "The remaining notes are on the crystal's structure and ground state.", "r²SCAN binds trivalent Yb too weakly, by about 0.6 eV for each Yb atom beyond its usual error, and divalent YbCl₂ by 0.4, in our tests against measurement. It also puts Yb's filled 4f levels too high, which narrows the gap of a compound of divalent Yb or closes it.", "Beside the open 4f shell of trivalent Ce, Eu or Yb, the gap in r²SCAN+rVV10 usually opens at the 4f levels, and was 4 to 8 times too narrow in our tests on five oxides.", "r²SCAN+rVV10 can choose the wrong magnetic order, or give one to a crystal that really has none."], "caution": "The crystal's structure or ground state is in some doubt; see the notes after the results.", "structure": {"cell": {"a": 6.755, "b": 30.194, "c": 7.349}, "sites": [["Na", "4b", 0, 0.1427, 0.25], ["Yb", "4b", 0, 0.6958, 0.25], ["H", "8c", 0.1218, 0.1038, 0.5969], ["H", "8c", 0.1071, 0.0984, 0.9133], ["H", "8c", 0.1089, 0.3498, 0.3881], ["H", "8c", 0.1834, 0.0523, 0.2367], ["H", "8c", 0.1836, 0.03, 0.7672], ["H", "8c", 0.2238, 0.292, 0.2306], ["C", "4b", 0, 0.4156, 0.25], ["C", "4b", 0, 0.465, 0.25], ["C", "4b", 0, 0.557, 0.25], ["C", "4b", 0, 0.6059, 0.25], ["C", "8c", 0.0913, 0.2868, 0.3133], ["C", "8c", 0.1102, 0.2432, 0.4138], ["C", "8c", 0.1792, 0.466, 0.7423], ["C", "8c", 0.1786, 0.4882, 0.2593], ["O", "8c", 0.0121, 0.1007, 0.5131], ["O", "8c", 0.046, 0.2418, 0.573], ["O", "8c", 0.0743, 0.3206, 0.4465], ["O", "8c", 0.1595, 0.3952, 0.2864], ["O", "8c", 0.1619, 0.3727, 0.7501], ["O", "8c", 0.1861, 0.2106, 0.3312]], "relaxed_in": "r²SCAN+rVV10", "starting_structure": "a measured one from the Crystallography Open Database"}, "values": {"filled_shells": {"Yb 5d": {"electrons_per_atom": 1.2, "centre_eV": -4.31, "lower_mark_eV": -8.0, "upper_mark_eV": -1.2}, "Yb 4f": {"electrons_per_atom": 13.0, "centre_eV": -1.63, "lower_mark_eV": -2.6, "upper_mark_eV": -0.6}, "H 1s": {"electrons_per_atom": 0.5, "centre_eV": -5.89, "lower_mark_eV": -9.1, "upper_mark_eV": -2.4}, "C 2p": {"electrons_per_atom": 2.4, "centre_eV": -4.95, "lower_mark_eV": -9.3, "upper_mark_eV": -0.8}, "O 2p": {"electrons_per_atom": 4.8, "centre_eV": -3.46, "lower_mark_eV": -7.5, "upper_mark_eV": -1.0}}, "shares_within_0.3_eV_of_the_valence_band_top_percent": {"C 2p": 97, "O 2p": 3}, "shares_within_0.3_eV_of_the_conduction_band_bottom_percent": {"Yb 4f": 93, "O 2p": 6, "C 2p": 1, "the rest": 1}, "shares_of_the_highest_filled_state_percent": {"C 2p": 99, "O 2p": 1}, "shares_of_the_lowest_empty_state_percent": {"Yb 4f": 93, "O 2p": 6, "C 2p": 1, "the rest": 1}, "other_spins_edge_below_the_valence_band_top_eV": 0.0, "other_spins_edge_above_the_conduction_band_bottom_eV": 2.43, "top_and_bottom_have_opposite_spins": false}, "ground_state": {"method": "r²SCAN+rVV10", "program": "our DFT code", "energy_above_hull_meV_per_atom": 131, "magnetic_order": "ferromagnetic", "kind_of_order_is_decided_in_this_method": false}, "notes_on_the_results": {"notes": ["The remaining notes are on the crystal's structure and ground state.", "The magnetic order is undecided, since the lowest states are too close to rank with confidence."]}, "run_times": {"this_property": ["Our DFT code, r²SCAN+rVV10 single point with density of states (76 atoms, 100 k-points, 648-point k-mesh for the density of states, spin-polarised): 27 min on 16 vCPUs (AMD EPYC)."]}}